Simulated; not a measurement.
{"formula": "Zn2NBr", "space_group": "Pna2_1", "property": "refractive index and optical absorption", "method": {"name": "r²SCAN by independent particles, moved to HSE06's gap, without excitons, local fields, phonons or spin–orbit coupling", "program": "dft", "known_error": "In our tests on 54 crystals with direct gaps over 1.2 eV, it missed the refractive index measured below the gap by 3% on average, while Abbe numbers were about a quarter too high, and absorption near the edge was often only half the measured."}, "notes": ["The onsets share the error of HSE06's gap. In our tests on 150 semiconductors to which it gave 1 to 4 eV, HSE06 missed the measured gap by 0.3 eV on average, and was up to about 1 eV too narrow in ionic ones.", "The remaining notes are on the crystal's structure and ground state.", "The gap in r²SCAN is typically 20 to 30% too narrow, by our tests."], "structure": {"cell": {"a": 6.207, "b": 7.639, "c": 6.087}, "sites": [["Zn", "4a", 0.0076, 0.0118, 0], ["Zn", "4a", 0.1252, 0.6789, 0.2236], ["N", "4a", 0.0726, 0.1275, 0.7384], ["Br", "4a", 0.0845, 0.6156, 0.7423]], "relaxed_in": "r²SCAN", "starting_structure": "a calculated one from the Materials Project"}, "values": {"refractive_index_at_long_wavelengths": 2.13, "electronic_permittivity": 4.55, "refractive_index_at_589_nm": 2.2, "refractive_index_at_589_nm_by_polarisation": {"along a": 2.17, "along b": 2.22, "along c": 2.22}, "birefringence_at_long_wavelengths": 0.049, "birefringence_at_589_nm": 0.049, "abbe_number": 22, "onset_of_direct_absorption_at_1_per_μm_eV": 3.51, "onset_above_band_gap_eV": 0.13, "onset_of_direct_absorption_at_10_per_μm_eV": 4.59, "direct_absorption_at_589_nm_per_μm": 0, "efficiency_of_an_ideal_solar_cell_0.5_μm_thick_by_direct_absorption_percent": 1.2}, "ground_state": {"method": "r²SCAN", "program": "dft", "energy_above_hull_meV_per_atom": 0, "magnetic_order": "none"}, "notes_on_the_results": {"notes": ["Every transition is moved up by 0.84 eV, which makes the least direct gap 3.38 eV, as in HSE06. That is also its band gap.", "The transition across r²SCAN's least direct gap, at Γ, is weak: its Kane energy 2|p|²/m is 0.07 eV, as a mean over polarisations (0.00 along a, 0.00 along b and 0.21 along c). The first transition at that point whose mean Kane energy is 1 eV or more lies 0.04 eV higher.", "Some polarisation reaches 1 per μm at 3.44 eV, and at 4.13 eV all of them do, a spread of 0.69 eV. By axis, it is first reached at 3.44 eV along a, 3.58 eV along b and 4.13 eV along c.", "Up to 10 eV, the mean ε₂, smoothed, has peaks of 7.4 at 7.1 eV and 6.0 at 8.8 eV."]}, "run_times": {"this_property": ["HSE06 single point with band energies (16 atoms, 36 k-points, bands at 4 k-points): 25 s on 16 vCPUs (AMD EPYC).", "r²SCAN single point with independent-particle optics, 2 runs (16 atoms, 72 k-points): 34 s (1 k-point for the optics, 28 empty bands) and 8.7 min (58 empty bands) on 4 vCPUs (AMD EPYC).", "Together these used 44 vCPU-minutes."]}}